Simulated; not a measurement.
{"formula": "DyCuPb", "space_group": "P6_3mc", "property": "surface energy and work function", "of": {"face": "(1 0 -1 2)", "terminations": ["Cu, with Pb at 0.54 Å beneath it as cut", "Pb, with Dy2Cu at 0.55 Å beneath it as cut"]}, "method": {"name": "r²SCAN on a slab", "program": "our DFT code", "known_error": "In our r²SCAN tests, work functions were 0.2 eV too low on average and up to 0.7 (37 faces of 16 crystals), and five elements' mean surface energies within 21% of measurement; compounds' are untested."}, "notes": ["The surface stress is rough: in our test on one face of a metal, it went from 0.8 to 1.9 N/m with the mesh and the thickness.", "The cut breaks 12.2 Dy–Cu (2.92 to 3.59 Å), 12.2 Dy–Pb (3.14 to 3.30 Å), 8.1 Cu–Pb (2.74 to 2.94 Å) and 4.1 Dy–Dy (3.68 Å) bonds per nm², for the two new faces together.", "The slab's two sides differ, so its energy and stress are their means, and any pair of numbers is in the order of the terminations.", "The slab is bare and stoichiometric. A learned potential (PET-OMat) chose its cut and starting positions, from which r²SCAN relaxed it, with its middle held. A reconstruction may have been missed, and no other thickness was tried.", "The values leave out spin–orbit coupling.", "The remaining notes are on the crystal's structure and ground state.", "A real form can lie above another if it is made at high pressure or temperature. DFT can also misrank two forms, as r²SCAN puts rutile above anatase, and hcp Co above bcc.", "Dy is calculated as trivalent, with its 4f electrons held in the core, so their moment and levels are left out. Its PAW file is pslibrary's, regenerated with an added f projector that was set by agreement with VASP.", "The ground state's values with spin–orbit coupling are our DFT code's without it, plus the changes that VASP finds in r²SCAN, since our DFT code can't add it with our PAW files that hold 4f electrons in the core."], "caution": "Some of these results are doubtful; see the notes after them.", "values": {"mean_surface_energy_J_per_m2": 1.13, "work_function_eV": [3.71, 4.02], "mean_tensile_surface_stress_averaged_over_directions_N_per_m": 1.1, "outer_atoms_move_out_from_slab_middle_A": [{"Cu": -0.88}, {"Pb": 0.15}]}, "structure": {"cell": {"a": 4.567, "c": 7.367}, "sites": [["Dy", "2a", 0, 0, 0], ["Cu", "2b", "1/3", "2/3", 0.1693], ["Pb", "2b", "1/3", "2/3", 0.7697]], "relaxed_in": "r²SCAN", "starting_structure": "a calculated one from the Materials Project", "slab": {"atoms": 30, "thickness_A": 13.5, "surface_cell": {"a": 4.57, "b": 10.81, "gamma": 90.0}}}, "ground_state": {"method": "r²SCAN", "program": "our DFT code", "energy_above_hull_meV_per_atom": 27, "magnetic_order_without_4f_moments": "none"}, "notes_on_the_results": {"notes": ["Relaxing moves Cu atoms by up to 1.2 Å, so the values are of a face that has rearranged, and may no longer end as it was cut.", "Another cut of this face gives 1.16 J/m², as the mean of its two sides.", "The remaining notes are on the crystal's structure and ground state.", "The crystal lies 27 meV per atom above another structure of this formula, one built by analogy with a form of DyAuPb, in space group F-43m."]}, "run_times": {"this_property": ["The learned potential PET-OMat, first guess at the structure, which DFT may not use (6 atoms): 15 s on 4 vCPUs (AMD EPYC).", "The learned potential PET-OMat, screening and relaxations of candidate slabs, 3 runs (at most 112 atoms): from 24 s (1 face) to 3.1 min (12 faces) on 16 vCPUs (AMD EPYC), summing to 4.0 min.", "Our DFT code, r²SCAN relaxation in a fixed cell, 6 runs (cell with vacuum): from 20 s (12 atoms, 64 k-points, 5 steps) to 3.8 min (60 atoms, 16 k-points, 6 steps) on 16 vCPUs (AMD EPYC), summing to 8.5 min.", "Our DFT code, r²SCAN single point, 7 runs: from 32 s (12 atoms, 756 k-points) to 3.7 min (60 atoms, 30 k-points, cell with vacuum) on 16 vCPUs (AMD EPYC), summing to 9.0 min.", "Our DFT code, r²SCAN single point, 4 runs: from 16 s (6 atoms, 1,296 k-points) to 1.9 min (6 atoms, 1,500 k-points) on 4 vCPUs (AMD EPYC), summing to 4.2 min.", "Together these used 6.0 vCPU-hours.", "These runs were for 6 cuts of its faces together."]}}